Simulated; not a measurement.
{"formula": "Sc2RuSn2", "space_group": "C2/m", "property": "electric field gradients and quadrupole couplings", "method": {"name": "r²SCAN", "program": "dft", "known_error": "In our tests on 74 crystals, 83 quadrupole couplings of various elements lay typically 10% from the measured ones, and within 25% four times in five, though small ones can be far off."}, "notes": ["The gradients are for atoms at rest. Vzz is the tensor's principal value of largest size. A coupling is the size of eQVzz/h, for the isotope's tabulated quadrupole moment Q (Stone, IAEA, INDC(NDS)-0833, 2021). A site's number counts its element's sites in the structure's order.", "Spin–orbit coupling is left out, which can move the gradients at and beside Sn. In our tests it moved some heavy elements' by next to nothing, and Bi's in Bi₂Se₃ by over half."], "caution": "Some of these results are doubtful; see the notes after them.", "structure": {"cell": {"a": 10.436, "b": 4.283, "c": 10.554, "beta": 114.6}, "sites": [["Sc", "4i", 0.0092, 0, 0.1739], ["Sc", "4i", 0.1796, 0, 0.6339], ["Ru", "4i", 0.284, 0, 0.1793], ["Sn", "4i", 0.3453, 0, 0.9518], ["Sn", "4i", 0.4567, 0, 0.612]], "relaxed_in": "r²SCAN", "starting_structure": "a guess, made by putting other elements into a known structure and scaling its cell"}, "values": {"sites": {"Sc1": {"Vzz_1e21_V_per_m2": -3.79, "asymmetry": 0.34, "Vzz_axis": "towards a neighbouring Ru", "isotope": "45Sc", "quadrupole_coupling_size_MHz": 20.2, "highest_NQR_line_MHz": 4.27}, "Sc2": {"Vzz_1e21_V_per_m2": 0.97, "asymmetry": 0.13, "Vzz_axis": "at 89° to its shortest bond (to Ru)", "isotope": "45Sc", "quadrupole_coupling_size_MHz": 5.17, "highest_NQR_line_MHz": 1.11}, "Ru": {"Vzz_1e21_V_per_m2": 6.46, "asymmetry": 0.0, "isotope": "101Ru", "quadrupole_coupling_size_MHz": 71.8, "highest_NQR_line_MHz": 21.5}, "Sn1": {"Vzz_1e21_V_per_m2": 17.9, "asymmetry": 0.54}, "Sn2": {"Vzz_1e21_V_per_m2": 13.8, "asymmetry": 0.62}}}, "ground_state": {"method": "r²SCAN", "program": "dft", "energy_above_hull_meV_per_atom": 96, "magnetic_order": "none"}, "notes_on_the_results": {"notes": ["At Ru, Sn1 and Sn2, a coarser mesh of k-points may change the gradient by up to a quarter, or by 0.04 × 10²¹ V/m² where it is small."]}, "run_times": {"this_property": ["r²SCAN single point with electric field gradients, 2 runs (10 atoms): 24 s (960 k-points) and 32 s (1,920 k-points) on 16 vCPUs (AMD EPYC)."]}}